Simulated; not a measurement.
{"formula": "TiCrP", "space_group": "P-62m", "property": "phonon-limited electrical resistivity", "method": {"name": "An attempt at harmonic phonons and their coupling to each spin's electrons by linear response in PBEsol, without spin–orbit coupling", "program": "dft", "known_error": "It leaves out magnons and disorder of the spins, and in our tests it gave 0.24 to 0.79 times the measured resistivities of seven magnets that are ordered at 300 K, and Fe's current a polarisation of 21%, against 77% measured in a film (arXiv:2412.20531)."}, "notes": ["It's in PBEsol since we don't run r²SCAN's linear response on magnets.", "The remaining notes are on the crystal's structure and ground state.", "r²SCAN puts the magnetic metals Cr, Fe and Co too low in energy beside many of their compounds, so one that has been made can seem unstable, most of all where that element is among its competing phases."], "caution": "The crystal's structure or ground state is in some doubt; see the notes after the results.", "values": {"resistivity_300K_microohm_cm": null}, "structure": {"cell": {"a": 6.378, "c": 3.235}, "sites": [["Ti", "3f", 0.4048, 0, 0], ["Cr", "3g", 0.7466, 0, 0.5], ["P", "1a", 0, 0, 0], ["P", "2d", "1/3", "2/3", 0.5]], "relaxed_in": "r²SCAN", "starting_structure": "a measured one from the Crystallography Open Database"}, "ground_state": {"method": "r²SCAN", "program": "dft", "energy_above_hull_meV_per_atom": 5, "magnetic_order": "ferromagnetic"}, "notes_on_the_results": {"notes": ["No value is given. PBEsol loses its moments, so the response would be of another state than the ground state's. Either state may be the real one.", "The remaining notes are on the crystal's structure and ground state.", "The crystal lies 5 meV per atom above another structure of this formula, one built by analogy with a form of TiVP, in space group Pnma.", "DFT often gives a metal weak moments that the real one lacks, so this one's may not be real."]}, "run_times": {"this_property": ["PBEsol single point, 3 runs (9 atoms): from 9 s (112 k-points, spin-polarised) to 28 s (960 k-points, spin-polarised) on 4 vCPUs (AMD EPYC), summing to 53 s.", "PBEsol relaxation (9 atoms, 432 k-points, 6 steps): 21 s on 4 vCPUs (AMD EPYC).", "Together these used 4.9 vCPU-minutes."]}}